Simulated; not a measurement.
{"formula": "SrMgSi", "space_group": "Pnma", "property": "spin–orbit splittings at the band edges", "method": {"name": "r²SCAN with spin–orbit coupling", "program": "dft", "known_error": "In our tests on 11 semiconductors with no atom heavier than tellurium, r²SCAN's split-off energies were typically 5% under the measured ones (in Carrier and Wei, arXiv:cond-mat/0403409), while its gaps are usually too narrow, and its spin splittings have had only one test against measurement (Sakano et al., arXiv:1205.3005)."}, "notes": ["The bands, and so the gap, were made self-consistent with spin–orbit coupling, with no atom moved.", "The crystal has an inversion, which with time reversal keeps every level twofold, so no band's spins are split.", "Coordinates of k are in the reciprocal axes of the conventional cell.", "The remaining notes are on the crystal's structure and ground state.", "A real form can lie above another if it is made at high pressure or temperature. DFT can also misrank two forms, as r²SCAN puts rutile above anatase, and hcp Co above bcc."], "caution": "The crystal's structure or ground state is in some doubt; see the notes after the results.", "values": {"r²SCAN_gap_without_the_coupling_eV": 0.24, "r²SCAN_gap_with_the_coupling_eV": 0.24, "valence_top_at": "near k = (0, 0.05, 0)", "conduction_bottom_at": "near k = (0.05, 0, 0)", "valence_spin_splitting_meV": 0, "valence_spin_splitting_coefficient_α_eV_Å": 0, "conduction_spin_splitting_meV": 0, "conduction_spin_splitting_coefficient_α_eV_Å": 0}, "structure": {"cell": {"a": 7.819, "b": 4.595, "c": 8.478}, "sites": [["Sr", "4c", 0.0144, 0.25, 0.184], ["Mg", "4c", 0.1426, 0.25, 0.5644], ["Si", "4c", 0.2822, 0.25, 0.8919]], "relaxed_in": "r²SCAN", "starting_structure": "a calculated one from the Materials Project"}, "ground_state": {"method": "r²SCAN", "program": "dft", "energy_above_hull_meV_per_atom": 12, "magnetic_order": "none"}, "notes_on_the_results": {"notes": ["Without the coupling, neither edge is a threefold level that lies clear of the other bands, so no split-off energy is given.", "The remaining notes are on the crystal's structure and ground state.", "The crystal lies 12 meV per atom above another structure of this formula, one built by analogy with a form of BaMgSi, in space group P4/nmm.", "In r²SCAN, a gap as narrow as this crystal's is often half the real one, or less."]}, "run_times": {"this_property": ["r²SCAN+SOC single point with band energies (12 atoms, 54 k-points, with a search for the band edges): 3.6 min on 16 vCPUs (Intel Xeon)."]}}